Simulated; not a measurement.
{"property": "core-level binding energies and their shifts (XPS)", "surface": "bare Mo(110)", "species": "BuNH2 (butylamine), adsorbed whole. Its N is bonded to 1 Mo of the surface.", "structure_from": "r²SCAN+rVV10 in our DFT code relaxed it, after a search with a learned potential. It's the lowest structure found in which the adsorbate stays whole, and its reactions, which may lead lower, weren't searched for. In that functional it lies at -1.65 eV from the clean slab and the free adsorbate.", "series": ["Core levels after adsorption of ammonia and the primary amines, RNH2, on bare Mo(110), changing the group R", "Core levels after adsorption of butyl compounds, BuX, on bare Mo(110), changing the head group X", "Core levels after adsorption of BuNH2 on the close-packed faces of bare metals, changing the metal", "Core levels after adsorption of BuNH2 on the metals, nitrides and oxides that meet in selective deposition, changing the surface"], "slab": "The slab was cut from the bulk crystal, with 4 atomic layers. The lowest 2 are held at the bulk's places. Here its cell has 64 Mo, 4 C, N and 11 H in all, on 1.12 nm², which makes 0.89 of the added species per nm².", "definition": "A binding energy is the energy that takes one electron out of that atom's core shell, with the other electrons relaxed and the nuclei held, as in the main line of an X-ray photoelectron spectrum (XPS). It counts from the Fermi level. For a shift from a gas, the clean face's work function is added. A shift is this line less the other, so that a positive one is a higher binding energy. Its initial-state part is the change in the depth of the shell's Kohn–Sham level without a hole, and its final-state part is the rest, which is negative where the hole is better screened. Satellites, multiplets and vibrations are left out.", "method": "Plane-wave PAW DFT in VASP 6.6.1, in r²SCAN, RPBE and PBEsol, all on that one structure, with a cutoff of 450 eV, real-space projectors, Gaussian smearing of 0.15 eV, a Γ-centred 3×3 mesh, and the Coulomb kernel cut off across the vacuum. The PAW files are Mo_sv, C, N_GW and H. Each energy is the difference of two self-consistent total energies, with and without the hole (ΔSCF). The hole is spherical and has no spin, and the rest of the core is frozen. The runs have no spin. The electron goes to the Fermi level. Our own classical correction, for a charge and its mirror image with the calculated dipole, takes out the repulsion of the hole's periodic images. Charges are Bader's, from critic2, and count the hole's own. They're only a rough guide to a shift, since a hole makes its atom's basin swell, and the border between two atoms of one element moves easily. So a species' gain of Bader electrons overstates what the hole draws from the slab, most of all where its atom is bonded to the surface. A bond here is a distance within about 0.4 Å of the sum of two covalent radii.", "scale": "The calculation gives only differences, so each functional is made to match one measured line of each element, which no shift depends on: N 1s at 405.52 eV in NH3 gas (as given by Jana and Herbert, 2023); C 1s at 290.84 eV in CH4 gas (as given by Wang and Chong, 2025); Mo 3d5/2 at 227.9 eV from the Fermi level in molybdenum (as given by the X-Ray Data Booklet).", "known_errors": "Our lab check was on faces of metals, clean and with atoms or small molecules. r²SCAN missed 19 measured shifts of the substrate's own top atoms by 0.07 eV on average, or 20% of their mean size (RPBE by 0.06 eV and PBEsol by 0.06 eV), and by 0.1 at most, and had the right sign in 15 of the 15 of 0.2 eV or more. It missed 34 binding energies by 0.20 eV on average, or 0.05% (RPBE by 0.26 eV and PBEsol by 0.27 eV), and by 0.7 at most. In a change of those from one species or surface to another it missed by 0.29 eV, or 23% of the changes' mean size. That met our own marks. It had no case like this one, with such a species on this sort of substrate, so these values' errors may be larger. On the molecules by which we chose the PAW files, r²SCAN's shifts differed on average from those of all-electron PySCF, whose whole core relaxes, by 0.04 eV for N (1%; 8 molecules; 0.02 eV in the final-state part alone), 0.05 eV for C (1%; 10 molecules; 0.03 eV in the final-state part alone) and 0.17 eV for Mo (3%; 4 molecules; 0.04 eV in the final-state part alone). In tests on Al, Cu or Ru, a line moved by 0.02 eV on average and 0.07 at most with the holes twice as far apart, at the same coverage (6 holes, in PBEsol); by 0.01 eV on average and 0.02 at most with a finer k-mesh (6 holes, in PBEsol); by 0.04 eV on average and 0.14 at most with a cutoff of 600 eV and exact projectors (6 holes, in r²SCAN). At the top of a tall species the holes' distance moved one by 0.11 eV. No thicker slab of a metal was tested. No shift of a surface species from a free molecule was checked against measurements, and such a one also has the error of the face's vacuum level. The lines are for this coverage, and include the field of the species in the other cells. In three PBEsol tests outside metals, a quarter of the coverage moved a line by 0.14 to 0.37 eV, or 14 to 27% of the species' change to the vacuum level. A line also depends on its structure: bonds 0.02 Å shorter moved one molecule's Hf 4f by 0.22 eV.", "substrate": {"about": "Its own lines are of a hole in a supercell of 64 atoms of the bulk crystal, at the slab's calculated lattice. The scales' crystals have lattices of their own, so even a pure metal's line can differ a little from the one that sets its scale.", "binding_energy_eV": {"Mo 3d5/2": {"r²SCAN": 227.9, "RPBE": 227.9, "PBEsol": 227.9}}, "clean_face's_work_function_eV": {"r²SCAN": 4.63, "RPBE": 4.45, "PBEsol": 4.74}, "work_function_with_the_species_in_r²SCAN_eV": 3.58}, "lines": [{"line": "N 1s", "atom": "N1", "which_is": "N in BuNH2, bonded to 2 H and C, and to Mo of the surface", "atoms_like_it_with_itself": 1, "bond_lengths_ang": {"H": [1.02, 1.02], "C": [1.48], "surface Mo": [2.31]}, "height_over_the_clean_face's_outermost_heavy_atom_ang": 2.4, "binding_energy_eV": {"r²SCAN": 399.99, "RPBE": 399.97, "PBEsol": 399.97}, "shifts": [{"from": "free BuNH2's N bonded to 2 H and C", "eV": {"r²SCAN": -0.13, "RPBE": -0.3, "PBEsol": -0.09}, "initial-state_part_in_r²SCAN_eV": 2.87, "final-state_part_in_r²SCAN_eV": -3.0}], "in_r²SCAN": {"bader_charge_without_and_with_the_hole_e": [-1.25, -1.34], "species'_gain_of_bader_electrons_with_the_hole": 0.47, "correction_for_the_hole's_images_already_included_eV": -0.01}}, {"line": "C 1s", "atom": "C2", "which_is": "C in BuNH2, bonded to 2 H, N and C", "atoms_like_it_with_itself": 1, "bond_lengths_ang": {"H": [1.1, 1.1], "N": [1.48], "C": [1.51]}, "height_over_the_clean_face's_outermost_heavy_atom_ang": 3.2, "binding_energy_eV": {"r²SCAN": 286.1, "RPBE": 286.04, "PBEsol": 285.99}, "shifts": [{"from": "free BuNH2's C bonded to 2 H, N and C", "eV": {"r²SCAN": -0.53, "RPBE": -0.72, "PBEsol": -0.58}, "initial-state_part_in_r²SCAN_eV": 1.86, "final-state_part_in_r²SCAN_eV": -2.39}], "in_r²SCAN": {"bader_charge_without_and_with_the_hole_e": [0.32, -0.77], "species'_gain_of_bader_electrons_with_the_hole": 0.43, "correction_for_the_hole's_images_already_included_eV": -0.04}}, {"line": "C 1s", "atom": "C3", "which_is": "C in BuNH2, bonded to 2 H and 2 C", "atoms_like_it_with_itself": 1, "bond_lengths_ang": {"H": [1.1, 1.1], "C": [1.52, 1.52]}, "height_over_the_clean_face's_outermost_heavy_atom_ang": 3.8, "doubt": "With a hole in every cell the work function is under 2 eV, so the species probably draws too many electrons. In one such test, putting the holes twice as far apart cut those by 30%, and the line by 0.11 eV.", "binding_energy_eV": {"r²SCAN": 285.19, "RPBE": 285.18, "PBEsol": 285.11}, "shifts": [{"from": "free BuNH2's C bonded to 2 H and 2 C (the one at 290.58 eV in r²SCAN, 1.52 and 1.52 Å from its heavy neighbours)", "eV": {"r²SCAN": -0.76, "RPBE": -0.91, "PBEsol": -0.8}, "initial-state_part_in_r²SCAN_eV": 1.18, "final-state_part_in_r²SCAN_eV": -1.94}], "in_r²SCAN": {"bader_charge_without_and_with_the_hole_e": [0.06, -1.07], "species'_gain_of_bader_electrons_with_the_hole": 0.35, "correction_for_the_hole's_images_already_included_eV": -0.11}}, {"line": "C 1s", "atom": "C4", "which_is": "C in BuNH2, bonded to 2 H and 2 C", "atoms_like_it_with_itself": 1, "bond_lengths_ang": {"H": [1.1, 1.11], "C": [1.51, 1.52]}, "height_over_the_clean_face's_outermost_heavy_atom_ang": 3.3, "binding_energy_eV": {"r²SCAN": 285.04, "RPBE": 285.02, "PBEsol": 284.96}, "shifts": [{"from": "free BuNH2's C bonded to 2 H and 2 C (the one at 290.38 eV in r²SCAN, 1.52 and 1.53 Å from its heavy neighbours)", "eV": {"r²SCAN": -0.71, "RPBE": -0.88, "PBEsol": -0.75}, "initial-state_part_in_r²SCAN_eV": 1.67, "final-state_part_in_r²SCAN_eV": -2.38}], "in_r²SCAN": {"bader_charge_without_and_with_the_hole_e": [0.05, -1.1], "species'_gain_of_bader_electrons_with_the_hole": 0.4, "correction_for_the_hole's_images_already_included_eV": -0.06}}, {"line": "C 1s", "atom": "C5", "which_is": "C in BuNH2, bonded to 3 H and C", "atoms_like_it_with_itself": 1, "bond_lengths_ang": {"H": [1.09, 1.09, 1.1], "C": [1.52]}, "height_over_the_clean_face's_outermost_heavy_atom_ang": 3.9, "doubt": "With a hole in every cell the work function is under 2 eV, so the species probably draws too many electrons. In one such test, putting the holes twice as far apart cut those by 30%, and the line by 0.11 eV.", "binding_energy_eV": {"r²SCAN": 284.96, "RPBE": 284.97, "PBEsol": 284.85}, "shifts": [{"from": "free BuNH2's C bonded to 3 H and C", "eV": {"r²SCAN": -0.96, "RPBE": -1.1, "PBEsol": -0.99}, "initial-state_part_in_r²SCAN_eV": 0.96, "final-state_part_in_r²SCAN_eV": -1.92}], "in_r²SCAN": {"bader_charge_without_and_with_the_hole_e": [0.06, -1.11], "species'_gain_of_bader_electrons_with_the_hole": 0.33, "correction_for_the_hole's_images_already_included_eV": -0.12}}, {"line": "Mo 3d5/2", "atom": "Mo6", "which_is": "surface Mo bonded to 10 Mo, and to N of the species", "atoms_like_it_with_itself": 1, "bond_lengths_ang": {"Mo": "2.73 to 3.17", "species N": [2.31]}, "height_over_the_clean_face's_outermost_heavy_atom_ang": 0.1, "binding_energy_eV": {"r²SCAN": 227.84, "RPBE": 227.81, "PBEsol": 227.82}, "shifts": [{"from": "the substrate's own line", "eV": {"r²SCAN": -0.05, "RPBE": -0.09, "PBEsol": -0.08}, "initial-state_part_in_r²SCAN_eV": 0.1, "final-state_part_in_r²SCAN_eV": -0.15}], "in_r²SCAN": {"bader_charge_without_and_with_the_hole_e": [0.2, -0.24], "correction_for_the_hole's_images_already_included_eV": 0.0}}], "agreement_of_the_functionals": {"shifts_whose_sign_they_agree_on": 4, "shifts_whose_sign_they_disagree_on": 0, "other_shifts_within_0.1_eV_of_zero_in_one_or_more": 2, "their_mean_span": "0.15 eV, or 28% of the shifts' mean size"}, "clean_face's_top_atoms'_binding_energies_in_r²SCAN_eV": ["Mo bonded to 10 Mo, 0.0 Å deep: 227.71", "Mo bonded to 14 Mo, 2.1 Å deep: 228.03"], "structure": {"about": "In Å, with z along the outward normal. The atoms with lines are numbered, and the rest of the species and the slab's nearest atoms follow.", "cell_ang": [[10.891, 0.0, 0.0], [-3.63, 10.268, 0.0], [0.0, 0.0, 22.0]], "atoms": ["N1 0.00 0.00 0.00", "C2 1.13 -0.60 0.74", "C3 2.26 -2.78 1.34", "C4 1.00 -2.11 0.85", "C5 2.09 -4.29 1.50", "Mo6 -0.11 0.00 -2.31", "H 1.33 -4.52 2.24", "H 1.79 -4.74 0.55", "H 3.03 -4.76 1.80", "H 2.57 -2.34 2.29", "H 3.07 -2.58 0.63", "H 0.14 -2.37 1.48", "H 0.74 -2.53 -0.15", "H 1.20 -0.17 1.75", "H 2.06 -0.34 0.21", "H -0.04 1.00 0.19", "H -0.88 -0.39 0.34", "Mo 0.79 -2.58 -2.45", "Mo -1.01 2.57 -2.46", "Mo -2.83 -0.01 -2.45", "Mo 2.63 0.00 -2.46", "Mo 0.80 1.28 -4.58", "Mo -1.02 -1.29 -4.58", "Mo -1.92 5.12 -2.44", "Mo 3.54 -2.58 -2.45", "Mo -1.91 1.27 -4.57", "Mo 1.69 -1.28 -4.56", "Mo 1.72 2.58 -2.45", "Mo -1.94 -2.58 -2.45"]}, "run_times": ["the ground state of a slab in VASP, in PBEsol and then RPBE and then r²SCAN (80 atoms): 1,832 s on 16 vCPUs (AMD EPYC).", "a core hole of a slab in VASP, in PBEsol and then RPBE and then r²SCAN, 6 runs (80 atoms): 1,821 to 3,540 s each on 16 vCPUs (AMD EPYC, Intel Xeon)."]}